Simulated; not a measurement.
{"formula": "Li2CoCrO4", "space_group": "P2/m", "property": "refractive index and optical absorption", "method": {"name": "r²SCAN+U by independent particles, moved to HSE06's gap, without excitons, local fields, phonons or spin–orbit coupling", "program": "dft", "known_error": "In our test on pyrite, in which so large a shift was set by d levels, this method put the edge of absorption over 1 eV too high."}, "notes": ["In a magnet one shift for all transitions is crude, and those within an ion's own shell, which colour many such crystals, are missing.", "The onsets share the error of HSE06's gap. In our tests on 44 magnetic insulators of 3d metals, HSE06 missed the measured gap, mostly an edge of absorption, by 0.7 eV on average, and was usually too wide.", "The remaining notes are on the crystal's structure and ground state.", "In our tests on oxides, the gap in r²SCAN with a U missed measured ones by 0.5 eV on average, and was about as often too wide as too narrow.", "r²SCAN+U can choose the wrong magnetic order, or give one to a crystal that really has none."], "caution": "Some of these results are doubtful; see the notes after them.", "structure": {"cell": {"a": 4.949, "b": 2.85, "c": 5.021, "beta": 109.24}, "sites": [["Li", "1a", 0, 0, 0], ["Li", "1e", 0.5, 0.5, 0], ["Co", "1f", 0, 0.5, 0.5], ["Cr", "1g", 0.5, 0, 0.5], ["O", "2m", 0.234, 0, 0.721], ["O", "2n", 0.2509, 0.5, 0.2734]], "relaxed_in": "r²SCAN+U (U = 2.3 eV on Co and 1 eV on Cr)", "starting_structure": "a calculated one from the Alexandria database"}, "values": {"refractive_index_at_long_wavelengths": 2.12, "electronic_permittivity": 4.49, "refractive_index_at_589_nm": 2.19, "refractive_index_at_589_nm_by_polarisation": {"perpendicular to the ab plane": 2.05, "along b": 2.25, "along a": 2.26}, "birefringence_at_long_wavelengths": 0.181, "birefringence_at_589_nm": 0.209, "abbe_number": 22, "onset_of_direct_absorption_at_1_per_μm_eV": 3.86, "onset_above_band_gap_eV": 0.2, "onset_of_direct_absorption_at_10_per_μm_eV": 4.01, "direct_absorption_at_589_nm_per_μm": 0, "efficiency_of_an_ideal_solar_cell_0.5_μm_thick_by_direct_absorption_percent": 0.2}, "ground_state": {"method": "r²SCAN+U", "program": "dft", "energy_above_hull_meV_per_atom": 11, "magnetic_order": "antiferromagnetic"}, "notes_on_the_results": {"notes": ["The shift to HSE06's gap, of 1.47 eV, is probably set by d or f levels. It would then be false for the other transitions, and this spectrum far from the real one.", "Every transition is moved up by 1.47 eV, which makes the least direct gap 3.80 eV, as in HSE06. The band gap in HSE06 is 3.66 eV, and without phonons nothing is absorbed between the two.", "The transition across r²SCAN+U's least direct gap is forbidden or nearly so: its Kane energy 2|p|²/m is under 0.01 eV. No transition at that point up to 3.0 eV higher has a mean Kane energy of 1 eV.", "The polarisations' onsets lie close together: their spread, from where one reaches 1 per μm to where all do, is 0.03 eV.", "Up to 11 eV, the mean ε₂, smoothed by 0.1 eV, has peaks of 2.5 at 4.3 eV, 7.0 at 7.1 eV and 4.1 at 9.8 eV.", "If this gap lies between the filled and the empty d levels of Co, HSE06 may overstate it, since in pyrite it sets such levels over 1 eV farther apart than GW does (Zhang and Jiang, 2021, Front. Chem. 9, 747972). The onsets would then be too high, and the index too low."]}, "run_times": {"this_property": ["HSE06 single point with band energies (16 atoms, 60 k-points, bands at 6 k-points, spin-polarised): 60 s on 16 vCPUs (Intel Xeon).", "r²SCAN+U single point with independent-particle optics (16 atoms, 384 k-points, 117 bands, k·p interpolation between the k-points, spin-polarised): 90 s on 16 vCPUs (Intel Xeon).", "r²SCAN+U single point with independent-particle optics (16 atoms, 384 k-points, 1 k-point for the optics, 41 empty bands, spin-polarised): 2.2 min on 16 vCPUs (Intel Xeon).", "Together these used 76 vCPU-minutes."]}}